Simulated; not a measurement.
{"case": "La in place of Si at the interface of SiO₂ on 4H-SiC(0001)", "method": "The results below are calculated by density functional theory, and not measured. Each follows the name of its functional. The learned potential PET-MAD relaxed 130 starting structures. From its lowest, undistorted sites and displacements of the best, r²SCAN in our DFT code (PAW, 500 eV, Gaussian smearing of 0.1 eV) relaxed 28 to 0.02 eV/Å on a shifted 3×3 k-mesh, and gave the listed sites' values on 6×6. The slab has a dipole correction. Its two ends are held, at the distance that PET-MAD's relaxation or else the clean cell gave, unless r²SCAN's stress across it was over 0.3 GPa and so reset that. HSE06, also in our DFT code, ran on the whole cell at r²SCAN's structures. Its value is its difference from r²SCAN on 3×3, added to r²SCAN's. Taking that on 2×2 instead moves the energies and shifts that are given by up to 0.01 eV. A site has spin only where a moment is given, but HSE06 also allows it on the others that have no wide gap. Nothing has spin–orbit coupling.", "check_against_measurements": "This method failed its check against measurements: at Si/SiO₂, r²SCAN missed six segregation energies from silicon's interior by 0.46 eV (root mean square), binding all five donors and acceptors 0.4 to 0.5 eV too weakly, and HSE06 did no better. Four energies that involve the oxide's interior put the dopant 2.5 to 4.6 eV too high there, and five potential steps missed measured changes in the band offset, mostly at unknown densities of dopant, by 1.06 eV, against 0.64 eV for guessing no change. No measurement tested the offsets themselves, which site is lowest, or any interface but SiO₂ on Si and on SiC.", "numerical_checks": "In 13 cases at insulators, r²SCAN single points in VASP came within 0.06 eV of our DFT code's for one segregation energy each and any shift, and a finer k-mesh moved those by up to 0.03 eV. A longer search found one lower site for that energy, of N by 0.18 eV, and a form of Se in Si that only a dense sheet can take.", "limits": "This is one ordered interface at 0 K, with one dopant atom in each cell. It has no steps, dislocations, vacancies, clusters or second phases, which can dominate a real sample, and nothing tests whether so much of the dopant would dissolve.", "interface": "Calculated figures here are r²SCAN's, unless another method is named. The slab has 24 Å of 4H-SiC(0001), at r²SCAN's lattice constant (a = 3.077 Å), under 14 Å of SiO₂. This is its Si face, with no excess carbon. Its top bilayer is turned against the next, so the outer C plane is on a hexagonal site. The oxide strains that face, and stretches some Si–C bonds to 1.95 Å, against 1.89 in the crystal. The crystal is polar, and the clean slab has no carriers to screen that, so an electron's energy in it rises by 0.20 eV/nm towards the oxide. A dopant's carriers can screen this field, which then adds to its shift. The oxide is one small network of SiO₄ tetrahedra, of about 2.3 g/cm³ on average, which stands in for the glass but repeats with the cell. The middle of its widest cage is about 3.1 Å from the nearest atom. No bond dangles, and hydrogen closes both outer faces. The cell has seven Si atoms that bond both to O and to the semiconductor, with which they are counted. They lie in one plane, and each has one O neighbour. It is from 192 networks that were annealed by switching bonds under a model of springs. Of the denser ones, the learned potential PET-MAD picked and annealed four of low energy, and r²SCAN's energies chose among those. A real interface has many local structures, and this is only one. It was relaxed in r²SCAN with its top free, and its outer atoms at both ends are held from then on. Two dozen coolings of 3 ps with PET-MAD, which began at 700 to 1900 K, reached no lower structure (by more than 0.015 eV, once r²SCAN had relaxed the nearest).", "definitions": "The segregation energy is that of the cell with La on the lowest site found at the interface, less that with it on the lowest found in one side's interior, both in place of Si. It is negative where the dopant prefers the interface, which reaches from about 3.6 Å under the boundary to 3.6 Å over it. The boundary is the height at which 4H-SiC, below, meets SiO₂. The energies in sites count from that lowest site at the interface. Every cell is neutral and has one dopant, so in an interior too the dopants form a sheet. Its carriers can pass to the other side, 1 to 2 nm away, so that reference isn't a bulk crystal's at a set Fermi level. The shift, or potential step, is the rise that the dopant gives to the bands of SiO₂ against those of 4H-SiC, from the electrostatic potential at each side's deep atoms. It wasn't tried in place of C or O or as an interstitial, where it may lie lower.", "warnings": ["There is no value at a lower density, so how far the results are from a lone dopant's is untested.", "Some of these results are doubtful; see the notes after them."], "dopant_density_in_1e14_per_cm2": 1.74, "segregation_energy_eV": {"from the interior of 4H-SiC": {"r2SCAN": -5.35, "HSE06": -5.26}, "from the interior of SiO₂": {"r2SCAN": null, "HSE06": null}}, "potential_step_eV": {"r2SCAN": -1.14, "HSE06": -1.17}, "lowest_site_at_the_interface": {"relaxed_in": "r2SCAN", "place": "the interface", "sort": "in place of Si", "height_over_the_boundary_A": 0.6, "neighbours": "7 O at 2.14 to 3.41 Å, 3 C at 2.58 to 3.20 Å and 7 Si at 3.03 to 3.51 Å", "replaces_atom": 4, "moved_off_that_site_A": 1.4, "largest_move_of_another_atom_A": 1.0, "moment_muB": {"r2SCAN": 1.0}}, "partition_energy_eV": {"inside SiO₂ less inside 4H-SiC": {"r2SCAN": null, "HSE06": null}}, "sites": [{"relaxed_in": "r2SCAN", "place": "the interior of 4H-SiC", "sort": "in place of Si", "height_over_the_boundary_A": -10.9, "neighbours": "5 C at 2.29 to 3.13 Å and 12 Si at 3.02 to 3.32 Å", "replaces_atom": 57, "moment_muB": {"r2SCAN": 1.0}, "counts_as_the_interface": false, "energy_eV": {"r2SCAN": 5.35, "HSE06": 5.26}}, {"relaxed_in": "r2SCAN", "place": "the interior of 4H-SiC", "sort": "in place of Si", "height_over_the_boundary_A": -10.7, "neighbours": "5 C at 2.31 to 3.28 Å and 12 Si at 3.11 to 3.29 Å", "replaces_atom": 57, "moment_muB": {"r2SCAN": 1.0}, "counts_as_the_interface": false, "energy_eV": {"r2SCAN": 5.41}, "raises_the_upper_ends_levels_against_the_lowers_by_eV": {"r2SCAN": -0.59}}, {"relaxed_in": "r2SCAN", "place": "the fifth atomic layer of 4H-SiC", "sort": "in place of Si", "height_over_the_boundary_A": -5.8, "neighbours": "5 C at 2.30 to 3.19 Å and 12 Si at 3.02 to 3.32 Å", "replaces_atom": 32, "moment_muB": {"r2SCAN": 1.0}, "counts_as_the_interface": false, "energy_eV": {"r2SCAN": 5.22}}, {"relaxed_in": "r2SCAN", "place": "the third atomic layer of 4H-SiC", "sort": "in place of Si", "height_over_the_boundary_A": -2.9, "neighbours": "10 C at 2.32 to 3.42 Å and 12 Si at 2.99 to 3.51 Å", "replaces_atom": 16, "largest_move_of_another_atom_A": 0.7, "moment_muB": {"r2SCAN": 1.0}, "counts_as_the_interface": true, "energy_eV": {"r2SCAN": 4.5}, "potential_step_eV": {"r2SCAN": -0.44}}, {"relaxed_in": "r2SCAN", "place": "the interface", "sort": "in place of Si", "height_over_the_boundary_A": 0.6, "neighbours": "7 O at 2.14 to 3.41 Å, 3 C at 2.58 to 3.20 Å and 7 Si at 3.03 to 3.51 Å", "replaces_atom": 4, "moved_off_that_site_A": 1.4, "largest_move_of_another_atom_A": 1.0, "moment_muB": {"r2SCAN": 1.0}, "counts_as_the_interface": true, "energy_eV": {"r2SCAN": 0.0, "HSE06": 0.0}, "potential_step_eV": {"r2SCAN": -1.14, "HSE06": -1.17}}, {"relaxed_in": "r2SCAN", "place": "the interface", "sort": "in place of Si", "height_over_the_boundary_A": 2.1, "neighbours": "8 O at 2.25 to 3.04 Å", "replaces_atom": 165, "moved_off_that_site_A": 0.7, "largest_move_of_another_atom_A": 1.2, "counts_as_the_interface": true, "energy_eV": {"r2SCAN": 1.08}, "potential_step_eV": {"r2SCAN": 0.34}}, {"relaxed_in": "r2SCAN", "place": "the interface", "sort": "in place of Si", "height_over_the_boundary_A": 2.4, "neighbours": "7 O at 2.22 to 2.88 Å", "replaces_atom": 163, "moved_off_that_site_A": 0.8, "largest_move_of_another_atom_A": 0.9, "counts_as_the_interface": true, "energy_eV": {"r2SCAN": 0.62}, "potential_step_eV": {"r2SCAN": null}}, {"relaxed_in": "r2SCAN", "place": "the interface", "sort": "in place of Si", "height_over_the_boundary_A": 2.8, "neighbours": "7 O at 2.19 to 3.05 Å", "replaces_atom": 166, "moved_off_that_site_A": 0.4, "largest_move_of_another_atom_A": 1.0, "moment_muB": {"r2SCAN": 0.5}, "counts_as_the_interface": true, "energy_eV": {"r2SCAN": 1.22}, "potential_step_eV": {"r2SCAN": 0.97}}, {"relaxed_in": "r2SCAN", "place": "the interior of SiO₂", "sort": "in place of Si", "height_over_the_boundary_A": 8.6, "neighbours": "5 O at 2.21 to 2.98 Å", "replaces_atom": 164, "moved_off_that_site_A": 0.6, "largest_move_of_another_atom_A": 0.9, "moment_muB": {"r2SCAN": 0.8}, "counts_as_the_interface": false, "energy_eV": {"r2SCAN": 2.58}, "raises_the_upper_ends_levels_against_the_lowers_by_eV": {"r2SCAN": 0.8}}, {"relaxed_in": "r2SCAN", "place": "the interior of SiO₂", "sort": "in place of Si", "height_over_the_boundary_A": 9.0, "neighbours": "5 O at 2.18 to 2.79 Å", "replaces_atom": 164, "moved_off_that_site_A": 1.1, "largest_move_of_another_atom_A": 0.7, "moment_muB": {"r2SCAN": 1.0}, "counts_as_the_interface": false, "energy_eV": {"r2SCAN": 2.57, "HSE06": 2.45}, "raises_the_upper_ends_levels_against_the_lowers_by_eV": {"r2SCAN": 0.12}}], "change_in_an_electrons_potential_energy": {"about": "In r²SCAN, with the dopant on that lowest site: the median over the other atoms in slices of 4 Å, against the deep atoms of 4H-SiC.", "height_over_the_boundary_A": [-24, -22, -18, -14, -10, -6, -2, 2, 6, 10, 13], "eV": [0.0, 0.0, 0.0, 0.0, 0.0, 0.0, -0.11, -1.05, -1.17, -1.12, -1.1]}, "why_null": ["For r²SCAN's segregation energy from SiO₂, HSE06's segregation energy from SiO₂, r²SCAN's partition energy and HSE06's partition energy: such values for the interior of SiO₂ missed measurements by 2.5 eV or more, so the calculated energies in the oxide are given only in sites.", "For a shift in sites: the doped cell has a partly filled band or bent bands, so that the shift depends on where it's read."], "structures": {"about": "Cartesian positions in Å, both relaxed in r²SCAN. The doped one has the lowest site at the interface, and began from PET-MAD's relaxed structure. Atoms count from 1.", "cell": [[8.1421, 0.0, 0.0], [-4.0711, 7.0513, 0.0], [0.0, 0.0, 53.0045]], "boundary_z": 31.71, "held_atoms": [127, 128, 129, 130, 131, 132, 133, 134, 135, 136, 137, 138, 139, 140, 141, 142, 143, 144, 145, 146, 147, 152, 155, 157, 167, 168, 169, 184, 185, 192, 200, 204, 209], "clean": ["Si 6.969 1.342 30.853", "Si 3.491 5.376 30.814", "Si 4.032 2.375 30.948", "Si 0.632 6.305 31.010", "Si 1.122 3.301 30.806", "Si 1.724 0.345 30.861", "Si -1.759 4.384 30.957", "C 4.659 4.025 30.287", "C 5.204 0.984 30.384", "C 1.739 4.991 30.256", "C -1.143 6.050 30.363", "C 2.331 2.001 30.229", "C -0.636 3.034 30.238", "C 4.061 7.049 30.206", "Si 4.655 4.021 28.390", "Si 5.217 0.991 28.431", "Si 1.734 5.017 28.373", "Si -1.158 6.041 28.423", "Si 2.328 2.005 28.363", "Si -0.610 3.023 28.366", "Si 4.065 7.046 28.348", "C 6.955 1.336 27.750", "C 3.482 5.356 27.740", "C 4.077 2.340 27.756", "C 0.575 6.373 27.769", "C 1.148 3.343 27.737", "C 1.749 0.322 27.743", "C -1.753 4.376 27.749", "Si 6.964 1.335 25.865", "Si 3.483 5.359 25.859", "Si 4.073 2.342 25.868", "Si 0.574 6.375 25.874", "Si 1.154 3.347 25.859", "Si 1.744 0.324 25.861", "Si -1.752 4.368 25.864", "C 2.317 6.706 25.239", "C 5.812 2.685 25.236", "C 2.902 3.680 25.236", "C 3.487 0.665 25.237", "C -0.006 4.697 25.238", "C 0.572 1.667 25.240", "C -2.916 5.702 25.230", "Si 2.319 6.708 23.346", "Si 5.811 2.682 23.345", "Si 2.903 3.685 23.345", "Si 3.486 0.665 23.345", "Si -0.005 4.697 23.346", "Si 0.575 1.671 23.347", "Si -2.914 5.702 23.342", "C 6.973 1.336 22.711", "C 3.483 5.365 22.710", "C 4.067 2.344 22.709", "C 0.576 6.373 22.709", "C 1.157 3.351 22.713", "C 1.740 0.330 22.710", "C -1.749 4.360 22.709", "Si 6.974 1.337 20.826", "Si 3.484 5.367 20.825", "Si 4.067 2.345 20.825", "Si 0.577 6.374 20.825", "Si 1.158 3.352 20.826", "Si 1.740 0.331 20.825", "Si -1.749 4.360 20.825", "C 4.648 4.024 20.198", "C 5.230 1.002 20.197", "C 1.740 5.031 20.198", "C -1.168 6.039 20.197", "C 2.322 2.009 20.198", "C -0.586 3.016 20.198", "C 4.066 7.046 20.198", "Si 4.649 4.025 18.306", "Si 5.230 1.003 18.306", "Si 1.741 5.032 18.306", "Si -1.167 6.039 18.306", "Si 2.322 2.010 18.306", "Si -0.585 3.017 18.306", "Si 4.067 7.047 18.306", "C 6.975 1.339 17.671", "C 3.486 5.368 17.671", "C 4.067 2.346 17.671", "C 0.578 6.375 17.671", "C 1.159 3.353 17.671", "C 1.741 0.331 17.671", "C -1.748 4.361 17.671", "Si 6.976 1.340 15.786", "Si 3.487 5.369 15.786", "Si 4.068 2.347 15.786", "Si 0.579 6.376 15.786", "Si 1.160 3.354 15.786", "Si 1.742 0.332 15.786", "Si -1.748 4.362 15.786", "C 2.324 6.712 15.158", "C 5.813 2.683 15.159", "C 2.905 3.690 15.159", "C 3.487 0.668 15.159", "C -0.003 4.698 15.158", "C 0.579 1.676 15.158", "C -2.911 5.705 15.159", "Si 2.325 6.714 13.267", "Si 5.814 2.684 13.267", "Si 2.906 3.692 13.267", "Si 3.488 0.670 13.267", "Si -0.002 4.699 13.267", "Si 0.580 1.677 13.267", "Si -2.910 5.706 13.267", "C 6.977 1.341 12.632", "C 3.488 5.370 12.632", "C 4.069 2.348 12.632", "C 0.580 6.378 12.632", "C 1.162 3.356 12.632", "C 1.743 0.334 12.632", "C -1.746 4.363 12.632", "Si 6.978 1.342 10.748", "Si 3.489 5.371 10.748", "Si 4.070 2.349 10.748", "Si 0.581 6.379 10.748", "Si 1.162 3.357 10.748", "Si 1.744 0.335 10.748", "Si -1.746 4.364 10.748", "C 4.652 4.028 10.119", "C 5.233 1.006 10.119", "C 1.744 5.036 10.119", "C -1.164 6.043 10.119", "C 2.326 2.014 10.119", "C -0.582 3.021 10.119", "C 4.070 7.050 10.119", "Si 4.653 4.029 8.230", "Si 5.234 1.007 8.230", "Si 1.745 5.037 8.230", "Si -1.163 6.044 8.230", "Si 2.326 2.015 8.230", "Si -0.582 3.022 8.230", "Si 0.000 0.000 8.230", "C 6.979 1.343 7.600", "C 3.489 5.372 7.600", "C 4.071 2.350 7.600", "C 0.582 6.380 7.600", "C 1.163 3.358 7.600", "C 1.745 0.336 7.600", "C -1.745 4.365 7.600", "H 6.979 1.343 6.500", "H 3.489 5.372 6.500", "H 4.071 2.350 6.500", "H 0.582 6.380 6.500", "H 1.163 3.358 6.500", "H 1.745 0.336 6.500", "H -1.745 4.365 6.500", "Si 2.563 0.728 38.638", "Si -1.927 4.699 34.192", "Si -1.188 3.222 40.634", "Si 5.130 0.750 40.092", "Si 1.075 5.121 44.798", "Si -3.069 6.797 43.094", "Si 3.057 0.269 35.656", "Si 4.075 5.127 45.480", "Si 0.881 3.168 38.466", "Si 5.266 2.321 45.052", "Si 4.109 0.319 43.062", "Si -0.133 2.640 43.527", "Si 6.067 0.109 36.012", "Si -0.469 2.518 35.672", "Si 2.620 5.672 38.613", "Si 2.238 5.508 33.497", "Si -2.927 5.690 40.315", "Si 0.506 1.630 33.084", "Si 3.608 3.040 34.085", "H 4.682 5.982 46.504", "H -0.033 5.369 45.731", "H 5.570 1.345 46.106", "O -1.750 6.455 39.523", "O 4.087 1.193 38.930", "O -1.762 4.517 32.585", "O 0.964 3.048 32.415", "O -1.464 6.823 43.211", "O 4.400 0.659 41.521", "O -0.224 3.769 39.466", "O 3.928 2.509 32.571", "O 2.598 6.550 34.653", "O 0.910 6.026 32.643", "O -2.345 4.309 40.908", "O 1.534 0.516 32.488", "O 0.241 2.743 37.068", "O 2.285 0.479 37.065", "O -1.512 2.813 44.337", "O 4.529 5.576 43.989", "O 0.378 1.120 43.651", "O 2.001 4.269 38.153", "O 3.469 5.469 32.439", "O -3.492 6.573 41.548", "O -0.336 3.011 41.977", "O 0.444 6.744 36.070", "O 4.530 3.593 45.716", "O -1.804 6.224 34.747", "O 2.324 4.043 34.214", "O -0.728 3.915 34.934", "O 4.848 3.941 34.616", "O 3.303 1.703 34.938", "O 1.051 6.228 43.601", "O 7.148 1.357 32.490", "O 2.467 5.239 45.605", "O 0.491 1.647 34.682", "O 6.319 1.827 40.148", "O 2.778 6.615 37.312", "O 4.284 1.660 43.942", "O 1.674 6.361 39.721", "O 1.541 1.866 39.154", "O 4.055 5.384 39.257", "O 6.295 1.707 35.925", "O 0.965 3.634 44.163"], "doped": ["Si 6.849 1.440 30.726", "Si 3.382 5.473 30.839", "Si 3.973 2.467 30.700", "La 0.026 6.838 32.156", "Si 1.034 3.365 30.737", "Si 1.570 0.385 30.590", "Si -1.824 4.477 30.770", "C 4.546 4.140 30.223", "C 5.151 1.180 30.193", "C 1.733 4.972 30.193", "C -1.384 6.100 30.129", "C 2.231 2.071 30.099", "C -0.697 3.115 30.145", "C 3.895 7.131 30.121", "Si 4.563 4.102 28.284", "Si 5.137 1.058 28.340", "Si 1.642 5.092 28.305", "Si -1.253 6.102 28.302", "Si 2.236 2.079 28.224", "Si -0.692 3.085 28.253", "Si 3.954 7.106 28.237", "C 6.872 1.401 27.634", "C 3.388 5.422 27.641", "C 3.988 2.413 27.647", "C 0.490 6.438 27.669", "C 1.059 3.421 27.632", "C 1.647 0.392 27.628", "C -1.842 4.428 27.634", "Si 6.887 1.395 25.753", "Si 3.400 5.419 25.753", "Si 3.993 2.404 25.760", "Si 0.499 6.432 25.774", "Si 1.072 3.414 25.749", "Si 1.657 0.386 25.750", "Si -1.834 4.419 25.753", "C 2.240 6.764 25.131", "C 5.732 2.739 25.122", "C 2.823 3.740 25.128", "C 3.409 0.722 25.137", "C -0.086 4.757 25.129", "C 0.494 1.731 25.126", "C -2.996 5.758 25.125", "Si 2.251 6.759 23.239", "Si 5.741 2.731 23.235", "Si 2.833 3.736 23.237", "Si 3.417 0.716 23.242", "Si -0.075 4.748 23.238", "Si 0.506 1.724 23.237", "Si -2.984 5.752 23.236", "C 6.906 1.385 22.602", "C 3.416 5.415 22.602", "C 3.998 2.393 22.603", "C 0.509 6.424 22.603", "C 1.090 3.402 22.603", "C 1.673 0.379 22.605", "C -1.817 4.409 22.602", "Si 6.916 1.380 20.718", "Si 3.426 5.409 20.718", "Si 4.008 2.387 20.718", "Si 0.519 6.417 20.718", "Si 1.100 3.395 20.719", "Si 1.683 0.373 20.719", "Si -1.807 4.402 20.718", "C 4.592 4.065 20.091", "C 5.173 1.043 20.090", "C 1.683 5.073 20.091", "C -1.224 6.080 20.091", "C 2.265 2.051 20.091", "C -0.643 3.058 20.091", "C 4.011 7.087 20.091", "Si 4.602 4.059 18.200", "Si 5.184 1.037 18.200", "Si 1.694 5.066 18.200", "Si -1.214 6.074 18.200", "Si 2.276 2.044 18.200", "Si -0.632 3.052 18.200", "Si 4.021 7.081 18.200", "C 6.931 1.372 17.565", "C 3.441 5.401 17.566", "C 4.022 2.379 17.565", "C 0.533 6.408 17.565", "C 1.115 3.386 17.565", "C 1.696 0.364 17.565", "C -1.793 4.394 17.566", "Si 6.941 1.366 15.681", "Si 3.451 5.395 15.681", "Si 4.033 2.373 15.681", "Si 0.543 6.402 15.681", "Si 1.125 3.380 15.681", "Si 1.706 0.358 15.681", "Si -1.783 4.388 15.681", "C 2.290 6.737 15.053", "C 5.779 2.708 15.053", "C 2.871 3.715 15.053", "C 3.453 0.693 15.053", "C -0.037 4.723 15.053", "C 0.545 1.701 15.053", "C -2.945 5.730 15.053", "Si 2.300 6.731 13.163", "Si 5.790 2.702 13.163", "Si 2.882 3.709 13.163", "Si 3.463 0.687 13.163", "Si -0.026 4.716 13.163", "Si 0.556 1.694 13.163", "Si -2.934 5.724 13.163", "C 6.955 1.357 12.528", "C 3.465 5.387 12.528", "C 4.047 2.365 12.528", "C 0.557 6.394 12.528", "C 1.139 3.372 12.528", "C 1.721 0.350 12.528", "C -1.769 4.379 12.528", "Si 6.965 1.351 10.644", "Si 3.476 5.381 10.644", "Si 4.057 2.359 10.644", "Si 0.568 6.388 10.644", "Si 1.149 3.366 10.644", "Si 1.731 0.344 10.644", "Si -1.759 4.373 10.644", "C 4.640 4.037 10.015", "C 5.222 1.015 10.015", "C 1.732 5.044 10.015", "C -1.175 6.051 10.015", "C 2.314 2.022 10.015", "C -0.594 3.029 10.015", "C 4.059 7.059 10.015", "Si 4.653 4.029 8.127", "Si 5.234 1.007 8.127", "Si 1.745 5.037 8.127", "Si -1.163 6.044 8.127", "Si 2.326 2.015 8.127", "Si -0.582 3.022 8.127", "Si 0.000 0.000 8.127", "C 6.979 1.343 7.497", "C 3.489 5.372 7.497", "C 4.071 2.350 7.497", "C 0.582 6.380 7.497", "C 1.163 3.358 7.497", "C 1.745 0.336 7.497", "C -1.745 4.365 7.497", "H 6.979 1.343 6.397", "H 3.489 5.372 6.397", "H 4.071 2.350 6.397", "H 0.582 6.380 6.397", "H 1.163 3.358 6.397", "H 1.745 0.336 6.397", "H -1.745 4.365 6.397", "Si 2.647 0.600 38.545", "Si -1.689 4.509 34.073", "Si -1.133 3.117 40.662", "Si 5.107 0.634 40.194", "Si 1.075 5.121 44.798", "Si -3.025 6.798 43.140", "Si 3.377 0.002 35.643", "Si 4.075 5.127 45.480", "Si 0.938 3.049 38.407", "Si 5.266 2.321 45.052", "Si 4.093 0.295 43.113", "Si -0.117 2.617 43.544", "Si 6.359 -0.148 36.204", "Si -0.275 2.287 35.577", "Si 2.640 5.564 38.850", "Si 2.529 5.188 33.857", "Si -2.851 5.612 40.364", "Si 0.514 1.583 32.945", "Si 3.882 2.735 33.977", "H 4.682 5.982 46.504", "H -0.033 5.369 45.731", "H 5.570 1.345 46.106", "O -1.818 6.307 39.336", "O 4.170 0.991 38.925", "O -1.576 4.646 32.453", "O 0.971 3.028 32.356", "O -1.444 6.781 43.406", "O 4.228 0.590 41.540", "O -0.248 3.525 39.380", "O 3.988 2.338 32.398", "O 3.113 6.060 35.101", "O 1.035 5.623 33.599", "O -2.158 4.310 41.000", "O 1.546 0.481 32.291", "O 0.436 2.616 36.957", "O 2.505 0.423 36.937", "O -1.512 2.813 44.337", "O 4.529 5.576 43.989", "O 0.388 1.100 43.706", "O 1.966 4.262 38.207", "O 3.424 5.419 32.502", "O -3.306 6.610 41.556", "O -0.224 2.918 41.967", "O 0.714 6.507 36.225", "O 4.531 3.593 45.716", "O -1.545 6.006 34.722", "O 2.608 3.630 34.335", "O -0.554 3.657 34.805", "O 5.116 3.671 34.414", "O 3.749 1.266 34.667", "O 1.086 6.232 43.603", "O 7.112 1.362 32.408", "O 2.467 5.239 45.605", "O 0.648 1.437 34.542", "O 6.251 1.746 40.317", "O 2.920 6.631 37.668", "O 4.284 1.660 43.942", "O 1.694 6.229 39.976", "O 1.667 1.769 39.062", "O 4.014 5.116 39.534", "O 6.525 1.431 35.880", "O 0.965 3.634 44.163"]}, "notes_on_the_results": {"warnings": ["The bands still bend where they're read, so that r²SCAN's shift changes by 0.11 eV across those layers.", "In r²SCAN a site about halfway to the interior of 4H-SiC differs from the like site there by −0.13 eV, so that reference depends on its depth or its neighbours."]}, "run_times": ["r²SCAN relaxation in our DFT code, 72 runs (209 atoms): 86 to 1,752 s each on 16 vCPUs (AMD EPYC, Intel Xeon).", "search of the dopant's sites with the learned potential PET-MAD (209 atoms): 848 s on 16 vCPUs (AMD EPYC).", "r²SCAN single point in our DFT code, 8 runs (209 atoms): 347 to 734 s each on 32 vCPUs (AMD EPYC).", "r²SCAN single point in our DFT code, 15 runs (209 atoms): 41 to 380 s each on 16 vCPUs (AMD EPYC).", "HSE06 single point in our DFT code, 4 runs (209 atoms): 157 to 241 s each on 32 vCPUs (AMD EPYC).", "HSE06 single point in our DFT code, 3 runs (209 atoms): 305 to 514 s each on 60 vCPUs (Intel Xeon).", "HSE06 single point in our DFT code (209 atoms): 134 s on 16 vCPUs (AMD EPYC).", "r²SCAN band edges of a bulk crystal in our DFT code, 2 runs (8 atoms): 5 to 8 s each on 16 vCPUs (AMD EPYC).", "HSE06 band edges of a bulk crystal in our DFT code (8 atoms): 15 s on 16 vCPUs (AMD EPYC)."]}